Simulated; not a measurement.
{"step": "Ti(NH3)Br4* → Ti(NH3)Br3* + Br*", "face": "TiN(100)", "about": "Part of a network of reactions for the thermal atomic layer deposition of TiN on itself. The slab was cut from the crystal at rev-vdW-DF2's lattice (a = 4.230 Å), and is 6.4 Å thick, with its lowest 50% of atoms held and N and Ti outermost. In rev-vdW-DF2 it had the lowest surface energy of 6 endings with the film's own formula, of 6 low-index faces that aren't polar, each in its smallest cell. In rev-vdW-DF2's tests of this slab with Cl, CO and an adatom, a finer k-mesh than the energies' moved an energy of adsorption by up to 0.03 eV (1.4%), a wider cell (where the site was the same) by 0.010 eV (0.5%), and more held layers by 0.12 eV (6.2%), where the percentages are of those energies' mean size. Its low work function can bring the program's warning of density in the vacuum, but 7.5 Å more vacuum moved the energies of NH₃, NH₂ and Br by under 0.001 eV (0.1% of their binding). Vibrations are taken on a rigid slab, so by the reduced mass the stretch of a bond to one of its N, other than H's, can be a quarter or more too low.", "method": "Plane-wave PAW DFT in our DFT code. rev-vdW-DF2 made the structures and vibrations, from starts that learned potentials proposed, and r²SCAN+rVV10, optB88-vdW and RPBE are single points on those structures. optB88-vdW is close kin to rev-vdW-DF2, so their agreement shows little, and RPBE has no dispersion, so it binds large fragments too weakly. A star marks what is adsorbed. Each fragment is alone in its cell on a clean face, where a film that grows is crowded and rough. Energies are electronic, with no zero-point energy unless they say so. The slab is Ti48N48, with its lowest 48 atoms held, in a cell of 1.07 nm² by 25 Å, with a dipole correction. Its k-mesh is 2×2 shifted for structures and 3×3 for energies, which are extrapolated from a Gaussian smearing of 0.2 eV. Each energy had a search for lower electronic states. rev-vdW-DF2's also tested for a magnet, and the other methods have spin only where it found one. Wavenumbers are with the slab held still, so by the reduced mass the stretch of a bond to one of its atoms is too low, by up to about half where that atom is much the lighter. Reactants and products are each at their lowest found, and apart, from runs that aren't among those timed here. Atoms count as bonded within 1.22 times the sum of their covalent radii plus 0.1 Å, and hollows of different stacking aren't told apart.", "search": "The learned potential PET-MAD began 18 scans and 40 guesses with the bonds half made, and refined the lowest, which it also tried at 24 other places. Another learned potential climbed from 32 copies of the lowest tops. DFT tried 1 of the lowest paths, and a lower one may exist. Moves between sites and conformers are taken to be faster than the step. One calculator jumped between all these structures, which is the likely cause of any warning on its trajectory's energy.", "known_errors": ["Against 15 barriers of small molecules on Ru, Rh, Ir and NiAl, derived from measurements (three are those of functionals that match molecular beams, one of them RPBE), the mean absolute error was 0.41 eV (46% of the mean size) in rev-vdW-DF2, 0.50 (55%) in r²SCAN+rVV10, 0.35 (39%) in optB88-vdW and 0.16 (18%) in RPBE. On average rev-vdW-DF2 put the 7 from the gas 0.56 eV (77%) too low, the 5 splittings on the surface 0.29 eV (31%) too low and the 3 recombinations 0.28 eV (22%) too high. In rev-vdW-DF2, 29 differences between them of over 0.2 eV (0.87 on average) were 58% off, and 86% had the right sign. So rev-vdW-DF2 missed our pass mark (0.2 eV and 25%, with differences under 50% off and 85% right in sign). RPBE met it. Trends between faces are barely tested. No measured case had a halogen, a precursor or a large ligand, or was on Mo or a silicide.", "In all 26 whole reactions that were checked against tabulated enthalpies (of metal halides, carbonyls and RuO₄), all four methods put the way from the gaseous precursor to the film too far uphill, by a mean 1.6 to 1.9 eV a molecule (47% to 57% of the mean size). Their spread doesn't show this error, and how it's shared among the steps is unknown.", "A random 162 steps were searched again on PET-MAD alone, about three times as hard and from another seed. In rev-vdW-DF2 its top was over 0.1 eV lower (about 14% of a typical barrier) in 24, and that much higher in 11. Only 10 of the lower ones were converged saddles that lead to the products, and those were at most 0.5 eV lower.", "As a test of the program alone, VASP made r²SCAN+rVV10 single points on the same structures for 1099 steps of smaller fragments without spin. Its barriers differed from our DFT code's by a mean 0.004 eV (0.6% of their mean size), and by at most 0.03."], "outcome": "The top is a saddle that was converged on DFT's forces, with a negative curvature along its mode. DFT relaxations from its two sides gave the structures before and after it. Those could stop at 0.05 eV/Å, so either may be a shelf and no true minimum.", "top_above_the_reactants_eV": {"rev-vdW-DF2": 0.75, "r²SCAN+rVV10": 0.73, "optB88-vdW": 0.73, "RPBE": 0.67, "range": "0.08 eV, 11% of their mean size (0.02 eV without RPBE)"}, "reaction_energy_eV": {"rev-vdW-DF2": 0.53, "r²SCAN+rVV10": 0.49, "optB88-vdW": 0.51, "RPBE": 0.45, "range": "0.08 eV, 16% of their mean size (0.04 eV without RPBE)", "signs": "agree"}, "rates": {"about": "By transition-state theory, at kT/h over the highest in free energy of the top and the two sides, with no tunnelling, diffusion or count of equivalent paths. Where two fragments meet, a constant is per site, and is to be multiplied by both coverages. The adsorbate's atoms vibrate harmonically on a rigid slab, with imaginary modes and those under 50 cm⁻¹ raised to that, which understates the entropy of what is loosely bound.", "°C": [200, 300, 400], "forward": {"rev-vdW-DF2_zero_point_change_to_the_top_eV": -0.01, "rev-vdW-DF2_prefactor_over_the_top_at_300_°C_per_s": "2.6e+12", "log10_rate_constant_per_s": {"rev-vdW-DF2": [4.5, 5.9, 6.9], "r²SCAN+rVV10": [4.7, 6.1, 7.0], "optB88-vdW": [4.8, 6.1, 7.1], "RPBE": [5.4, 6.6, 7.5], "range": [0.9, 0.7, 0.6], "range_without_RPBE": [0.3, 0.2, 0.2]}}, "backward": {"rev-vdW-DF2_zero_point_change_to_the_top_eV": 0.01, "rev-vdW-DF2_prefactor_over_the_top_at_300_°C_per_s": "1.7e+12", "log10_rate_constant_per_s": {"rev-vdW-DF2": [9.8, 10.2, 10.5], "r²SCAN+rVV10": [9.5, 10.0, 10.4], "optB88-vdW": [9.8, 10.2, 10.6], "RPBE": [9.7, 10.2, 10.5], "range": [0.3, 0.2, 0.2], "range_without_RPBE": [0.3, 0.2, 0.2]}}}, "in_rev-vdW-DF2": {"apart": {"Ti(NH3)Br4*": "Ti to 1 N and 4 Ti; Br to 1 Ti (×4)", "Ti(NH3)Br3*": "Ti to 1 N and 4 Ti; Br to 1 Ti (×3); N to 1 Ti", "Br*": "Br to 1 Ti"}, "along_the_path": {"before": {"eV_against_the_top_on_the_structures_mesh": -0.75, "parting_Ti1–Br4_Å": 2.58, "bonded": "Ti to 1 N and 4 Ti; Br to 1 Ti (×4)"}, "top": {"eV_against_the_top_on_the_structures_mesh": 0.0, "parting_Ti1–Br4_Å": 3.84, "bonded": "Ti to 1 N and 4 Ti; Br to 1 Ti (×3); Br to 2 Ti"}, "after": {"eV_against_the_top_on_the_structures_mesh": -0.43, "parting_Ti1–Br4_Å": 5.02, "bonded": "Ti to 1 N and 4 Ti; Br to 1 Ti (×4)"}}, "at_the_top": {"bonds_to_the_slab_Å": {"Ti1–N(s)": [2.02], "Ti1–Ti(s)": [3.05, 3.06, 3.13, 3.18], "Br2–Ti(s)": [2.65], "Br3–Ti(s)": [2.66], "Br4–Ti(s)": [2.77, 3.15], "Br5–Ti(s)": [2.69]}, "own_bonds_Å": {"Ti1–Br2": 2.56, "Ti1–Br3": 2.57, "Ti1–Br5": 2.51, "Ti1–N6": 2.26, "N6–H7": 1.03, "N6–H8": 1.02, "N6–H9": 1.02}, "bader_charge_e": -0.86, "bader_charges_e": {"Ti1": 1.59, "Br2": -0.61, "Br3": -0.63, "Br4": -0.67, "Br5": -0.6, "N6": -1.1, "H7": 0.4, "H8": 0.38, "H9": 0.38}, "work_function_eV": {"clean": 3.17, "with_it": 3.7}, "d_band_centre_of_the_bonded_atoms_when_clean_eV": 0.79, "moment_of_the_cell_μB": 0.53, "largest_move_of_a_slab_atom_Å": 0.21, "wavenumbers_cm-1": "40i 44 50 55 69 87 93 107 114 121 127 128 146 162 204 210 251 263 365 564 612 1182 1578 1597 3261 3402 3460", "structure_Å": "Ti1 0.00 0.00 2.17; Br2 0.49 -2.47 2.59; Br3 -0.69 2.44 2.62; Br4 -3.33 -1.87 2.50; Br5 2.39 0.58 2.65; N6 -0.96 -0.27 4.20; H7 -1.69 -1.00 4.10; H8 -0.28 -0.61 4.89; H9 -1.40 0.57 4.58; Ti(s) 0.38 -2.09 -0.03; Ti(s) -0.48 2.18 -0.02; Ti(s) 2.08 0.48 -0.02; Ti(s) -2.23 -0.42 -0.06; N(s) -0.06 0.04 0.15; Ti(s) -3.79 -2.86 -0.05"}}, "notes_on_the_results": {"doubts": ["The minimum just after the top lies 0.20 eV below the products apart, so the way back from there is that much higher."]}, "run_times": ["a search for a fragment's poses with the learned potential PET-MAD (105 atoms): 713 s on 16 vCPUs (Intel Xeon).", "a search for a step's saddles with the learned potential PET-MAD (105 atoms): 665 s on 16 vCPUs (AMD EPYC).", "rev-vdW-DF2 search for a saddle and its ends in our DFT code, with the learned potential PET-MAD choosing the steps (105 atoms): 1,177 s on 16 vCPUs (Intel Xeon).", "rev-vdW-DF2 relaxation of a slab in our DFT code (96 atoms): 72 s on 16 vCPUs (Intel Xeon).", "rev-vdW-DF2 single point on a slab in our DFT code, with a search for lower electronic states, 2 runs (96 atoms): 53 to 339 s each on 16 vCPUs (AMD EPYC, Intel Xeon).", "r²SCAN+rVV10 single point on a slab in our DFT code, with a search for lower electronic states (96 atoms): 141 s on 16 vCPUs (AMD EPYC).", "optB88-vdW single point on a slab in our DFT code, with a search for lower electronic states (96 atoms): 53 s on 16 vCPUs (AMD EPYC).", "RPBE single point on a slab in our DFT code, with a search for lower electronic states (96 atoms): 125 s on 16 vCPUs (Intel Xeon).", "searches for saddles and their ends with a learned potential, and not DFT (105 atoms): 23 s on one shared H100.", "rev-vdW-DF2 single point on a slab in our DFT code, with a search for lower electronic states (105 atoms): 222 s on 32 vCPUs (AMD EPYC).", "r²SCAN+rVV10 single point on a slab in our DFT code, with a search for lower electronic states (105 atoms): 218 s on 32 vCPUs (AMD EPYC).", "optB88-vdW single point on a slab in our DFT code, with a search for lower electronic states (105 atoms): 161 s on 32 vCPUs (AMD EPYC).", "RPBE single point on a slab in our DFT code, with a search for lower electronic states (105 atoms): 140 s on 32 vCPUs (AMD EPYC).", "rev-vdW-DF2 force constants of an adsorbate by finite differences in our DFT code, 2 runs (105 atoms): 1,325 to 1,456 s each on 16 vCPUs (Intel Xeon)."]}